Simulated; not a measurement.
{"formula": "La6Co2Rh", "space_group": "P-31m", "property": "plasma frequency and Fermi velocity", "method": {"name": "r²SCAN+rVV10", "program": "The DFT code and BoltzTraP2 26.3.1", "known_error": "In our tests on 28 metals, its plasma frequencies missed the measured ones by 13% in the median and were mostly too high, most of all in the magnets Fe and FeSn, at 1.7 and 2.6 times the measured."}, "notes": ["BoltzTraP2 interpolated the bands from 116 irreducible k-points. The sums over the Fermi surface are at 300 K, without spin–orbit coupling. The plasma frequency is Drude's, unscreened. All electrons are taken to have one mean free path λ, which isn't calculated. Correlations that make electrons heavier are left out.", "The remaining notes are on the crystal's structure and ground state.", "r²SCAN puts the magnetic metals Cr, Fe and Co too low in energy beside many of their compounds, so one that has been made can seem unstable, most of all where that element is among its competing phases."], "values": {"plasma_frequency_eV": 3.36, "rms_fermi_velocity_1e5_m_per_s": 3.56, "resistivity_times_mean_free_path_1e-16_ohm_m2": 16.9, "lowest_plasma_frequency_eV": 3.36, "highest_plasma_frequency_eV": 3.37, "resistivity_times_mean_free_path_along_best_axis_1e-16_ohm_m2": 15.9, "resistivity_times_mean_free_path_along_worst_axis_1e-16_ohm_m2": 17.4}, "structure": {"cell": {"a": 7.055, "c": 6.531}, "sites": [["La", "6k", 0.3434, 0, 0.2271], ["Co", "2c", "1/3", "2/3", 0], ["Rh", "1a", 0, 0, 0]], "relaxed_in": "r²SCAN+rVV10", "starting_structure": "a calculated one from the Alexandria database"}, "ground_state": {"method": "r²SCAN+rVV10", "program": "dft", "energy_above_hull_meV_per_atom": 117, "magnetic_order": "none"}, "notes_on_the_results": {"notes": ["The plasma frequency is 3.37 eV in the ab plane and 3.36 along c, with a root mean square of 3.36. On their own k-mesh, these sums have 1.07 states per eV and atom at the Fermi level.", "The resistivity times λ is 17.4 × 10⁻¹⁶ Ω m² in the ab plane and 15.9 along c, with a harmonic mean of 16.9."]}, "run_times": {"this_property": ["r²SCAN+rVV10 single point with band energies, 3 runs (9 atoms, 192 k-points): from 12 s (bands at 44 k-points) to 23 s (bands at 320 k-points) on 16 vCPUs (AMD EPYC), summing to 53 s.", "BoltzTraP2, band interpolation and Boltzmann transport, 2 runs (9 atoms, 8 bands): 3 s (44 irreducible k-points) and 3 s (116 irreducible k-points) on 4 vCPUs (AMD EPYC).", "Together these used 15 vCPU-minutes."]}}